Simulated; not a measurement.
{"material": "amorphous Ho₂O₃ on Ge", "family": "amorphous insulators on silicon, germanium and other cubic channels", "design": {"channel": "Ge", "host": "Ho", "guest": null, "share": 0.3, "nitrogen": 0}, "what": "one periodic stack of amorphous Ho₂O₃ and Ge(001), with two interfaces", "formula": "Ho48Ge88O88", "method": "A stack is periodic, with two abrupt interfaces on Ge(001), and has no native oxide, interlayer, hydrogen or fixed charge. The insulator has just enough extra anions to take the electrons of the faces' cut bonds. The insulator was melted and quenched between the faces by the learned potential PET-MAD, with every mass set to 25 u, under restraints that keep the channel whole, its back bonds free of anions, the anions apart and the film unpolarised. Then r²SCAN relaxed it for up to about eight steps at one k-point, with the channel's inner planes held, and lined up the two sides by the potentials at their atoms. The insulator's edges are medians over 6 cells of the glass alone, which PET-MAD quenched and r²SCAN relaxed. They are from PBE0 with 1/ε∞ of exact exchange, in one snapshot of PET-MAD's zero-point and 300 K vibrations. The channel's edges are HSE06's at r²SCAN's lattice, with the valence edge raised as spin–orbit coupling raises r²SCAN's. The code is our DFT code, but for the channel's lattice and spin–orbit shift and the glass's ε∞, which are VASP's.", "check_against_measurements": {"summary": "This method failed its check, against internal photoemission from one group on 12 channels and photoemission from seven groups on silicon. Between channels, a change in the insulator's conduction edge over the channel's valence edge was 0.68 eV off (root mean square), where 0.5 was allowed and predicting no change gives 0.70. A change of insulator was 0.69 eV off for electrons, against 0.64, and 0.87 for holes, against 0.92. Without silica, both were about twice as far off as predicting no change. Against internal photoemission, the conduction edges of insulators other than silica lay 0.5 eV too low on silicon, on average, and 0.5 eV too high on germanium. Barriers for holes were 0.7 eV too high on average, and Al₂O₃'s and HfO₂'s on silicon 0.9 to 2.3 eV too high. Nine of the alloy channels weren't compared, SiGe among them. The channel's gap, which the barrier for electrons subtracts, is unchecked, as are the density, the permittivity and the bonds.", "properties": {}}, "known_limit": "Where our DFT code holds a lanthanide's 4f shell in the core, it uses pslibrary's PAW files with an added f projector. That projector was set by agreement with VASP, so a repeat in VASP isn't wholly independent.", "caveats": ["The potential feels no long-range field, and it sets where the ions near the interface end up, and so the interface's dipole. Melting eight pairs again in r²SCAN moved their mean barriers by up to 0.7 eV, and the standard errors leave that out.", "A stack has a gap if r²SCAN gives it over 0.3 eV at its one k-point. The others are averaged in, and the mean is unsound if they are the majority.", "The learned potential treated Ho as Y. DFT has Ho with its 4f shell in the core, so the edges leave out any 4f levels.", "By our own rule, a cell is partly crystallised if its cations' strongest Bragg peak is over half a perfect crystal's. Glassy ones have 0.15 to 0.4 of it, and some lie between.", "The hybrid's gaps of these glasses can miss those of real films by about 2 eV either way. Silica's is 9.9 eV against a measured 8.9 (Afanas'ev and Stesmans, 2000)."], "this_stack": {"electron_barrier_ev": 2.449, "hole_barrier_ev": 2.177, "r2scan_gap_at_one_k_point_ev": 0.804}, "mean_of_all_stacks": {"electron_barrier_ev": 2.266, "hole_barrier_ev": 2.36, "percent_with_a_gap": 90.0}, "partly_crystallised": false, "strongest_bragg_peak_of_the_cations": 0.298, "mean_atom_of_the_channel_faces": {"bonds_to_insulator_anions": 2.0, "bonds_to_insulator_cations": 0.0, "bonds_along_the_face": 0.0, "share_with_under_four_bonds": 0.0}, "largest_force_left_ev_angstrom": 0.043, "quench_ps": 13.8, "structure_from_learned_potential": {"lattice_angstrom": [[11.361, 0.0, 0.0], [0.0, 11.361, 0.0], [0.0, 0.0, 32.299]], "sites_fractional": [["Ge", 0.9796, 0.9835, 0.4397], ["Ge", 0.2838, 0.2728, 0.4448], ["Ge", 0.9697, 0.476, 0.4524], ["Ge", 0.2702, 0.7628, 0.4424], ["Ge", 0.5041, 0.9721, 0.4389], ["Ge", 0.7646, 0.2465, 0.4419], ["Ge", 0.4873, 0.5047, 0.443], ["Ge", 0.7703, 0.761, 0.4384], ["Ge", 0.1246, 0.3779, 0.4047], ["Ge", 0.3845, 0.1252, 0.4003], ["Ge", 0.1318, 0.8764, 0.3992], ["Ge", 0.3707, 0.6252, 0.3951], ["Ge", 0.6271, 0.3769, 0.4016], ["Ge", 0.8773, 0.1225, 0.394], ["Ge", 0.6304, 0.8655, 0.3914], ["Ge", 0.8843, 0.6169, 0.3993], ["Ge", 0.0057, 0.2543, 0.3544], ["Ge", 0.2525, 0.0043, 0.3544], ["Ge", 0.0044, 0.7499, 0.3544], ["Ge", 0.2438, 0.4974, 0.3541], ["Ge", 0.5045, 0.2526, 0.3545], ["Ge", 0.7506, 0.0002, 0.3506], ["Ge", 0.4977, 0.7449, 0.3506], ["Ge", 0.7504, 0.4995, 0.3545], ["Ge", 0.125, 0.125, 0.3078], ["Ge", 0.375, 0.375, 0.3078], ["Ge", 0.125, 0.625, 0.3078], ["Ge", 0.375, 0.875, 0.3078], ["Ge", 0.625, 0.125, 0.3078], ["Ge", 0.875, 0.375, 0.3078], ["Ge", 0.625, 0.625, 0.3078], ["Ge", 0.875, 0.875, 0.3078], ["Ge", 0.0, 0.0, 0.2638], ["Ge", 0.25, 0.25, 0.2638], ["Ge", 0.0, 0.5, 0.2638], ["Ge", 0.25, 0.75, 0.2638], ["Ge", 0.5, 0.0, 0.2638], ["Ge", 0.75, 0.25, 0.2638], ["Ge", 0.5, 0.5, 0.2638], ["Ge", 0.75, 0.75, 0.2638], ["Ge", 0.125, 0.375, 0.2198], ["Ge", 0.375, 0.125, 0.2198], ["Ge", 0.125, 0.875, 0.2198], ["Ge", 0.375, 0.625, 0.2198], ["Ge", 0.625, 0.375, 0.2198], ["Ge", 0.875, 0.125, 0.2198], ["Ge", 0.625, 0.875, 0.2198], ["Ge", 0.875, 0.625, 0.2198], ["Ge", 0.0, 0.25, 0.1759], ["Ge", 0.25, 0.0, 0.1759], ["Ge", 0.0, 0.75, 0.1759], ["Ge", 0.25, 0.5, 0.1759], ["Ge", 0.5, 0.25, 0.1759], ["Ge", 0.75, 0.0, 0.1759], ["Ge", 0.5, 0.75, 0.1759], ["Ge", 0.75, 0.5, 0.1759], ["Ge", 0.125, 0.125, 0.1319], ["Ge", 0.375, 0.375, 0.1319], ["Ge", 0.125, 0.625, 0.1319], ["Ge", 0.375, 0.875, 0.1319], ["Ge", 0.625, 0.125, 0.1319], ["Ge", 0.875, 0.375, 0.1319], ["Ge", 0.625, 0.625, 0.1319], ["Ge", 0.875, 0.875, 0.1319], ["Ge", 0.9915, 0.0087, 0.0889], ["Ge", 0.2512, 0.2488, 0.089], ["Ge", 0.9975, 0.503, 0.088], ["Ge", 0.2496, 0.7517, 0.0854], ["Ge", 0.4971, 0.0004, 0.0871], ["Ge", 0.7487, 0.2546, 0.0856], ["Ge", 0.499, 0.5042, 0.0846], ["Ge", 0.7446, 0.7568, 0.0888], ["Ge", 0.1312, 0.3807, 0.0474], ["Ge", 0.3693, 0.1217, 0.0438], ["Ge", 0.1138, 0.8831, 0.0473], ["Ge", 0.3817, 0.6386, 0.0376], ["Ge", 0.6291, 0.3798, 0.0393], ["Ge", 0.8781, 0.1366, 0.0411], ["Ge", 0.6231, 0.8812, 0.0425], ["Ge", 0.8694, 0.6314, 0.0469], ["Ge", 0.0276, 0.2497, 0.0004], ["Ge", 0.2205, 0.014, 0.0021], ["Ge", 0.9712, 0.7779, 0.005], ["Ge", 0.2674, 0.4847, 0.0013], ["Ge", 0.4825, 0.2589, 0.0006], ["Ge", 0.7559, 0.0029, 0.9985], ["Ge", 0.5315, 0.7456, 0.9917], ["Ge", 0.7398, 0.5321, 0.9978], ["Ho", 0.524, 0.354, 0.8261], ["Ho", 0.9944, 0.7135, 0.7185], ["O", 0.1981, 0.5533, 0.6313], ["O", 0.4109, 0.5307, 0.695], ["O", 0.7546, 0.2941, 0.6007], ["O", 0.4218, 0.2792, 0.5898], ["Ho", 0.429, 0.8598, 0.6], ["Ho", 0.2309, 0.8724, 0.7862], ["O", 0.1138, 0.652, 0.8883], ["O", 0.9731, 0.2047, 0.8528], ["O", 0.9547, 0.1806, 0.6929], ["O", 0.7186, 0.3578, 0.7038], ["O", 0.4014, 0.8551, 0.4546], ["O", 0.9765, 0.2714, 0.5546], ["Ho", 0.3144, 0.187, 0.7279], ["O", 0.1325, 0.136, 0.9814], ["Ho", 0.2846, 0.1483, 0.6211], ["Ho", 0.5277, 0.3867, 0.7224], ["O", 0.8229, 0.7174, 0.8823], ["O", 0.5473, 0.9803, 0.8698], ["O", 0.2609, 0.9266, 0.9602], ["Ho", 0.3987, 0.9403, 0.9103], ["Ho", 0.3995, 0.382, 0.5332], ["O", 0.656, 0.0218, 0.7394], ["O", 0.433, 0.2178, 0.8681], ["O", 0.1927, 0.3228, 0.6222], ["O", 0.7302, 0.1014, 0.6506], ["O", 0.1999, 0.2912, 0.7956], ["O", 0.7022, 0.8072, 0.6704], ["O", 0.7322, 0.7199, 0.4897], ["O", 0.146, 0.5465, 0.8145], ["O", 0.729, 0.0377, 0.9456], ["O", 0.1021, 0.0579, 0.7696], ["O", 0.4389, 0.4714, 0.7791], ["Ho", 0.8476, 0.8899, 0.9154], ["O", 0.5974, 0.8359, 0.7916], ["Ho", 0.0562, 0.9849, 0.6954], ["O", 0.9871, 0.044, 0.4902], ["O", 0.3173, 0.7995, 0.8805], ["O", 0.1452, 0.5945, 0.7156], ["Ho", 0.7759, 0.9958, 0.5138], ["O", 0.9277, 0.4895, 0.8709], ["Ho", 0.7898, 0.3546, 0.5359], ["O", 0.7464, 0.1841, 0.4917], ["Ho", 0.0363, 0.2353, 0.7526], ["O", 0.9053, 0.5467, 0.6922], ["O", 0.4112, 0.5377, 0.5775], ["Ho", 0.0612, 0.8692, 0.5952], ["Ho", 0.0735, 0.4473, 0.5744], ["O", 0.4216, 0.276, 0.6805], ["O", 0.2071, 0.4951, 0.9516], ["O", 0.3948, 0.3811, 0.4602], ["O", 0.9073, 0.9004, 0.7397], ["O", 0.9434, 0.3843, 0.7837], ["Ho", 0.9798, 0.6648, 0.8351], ["O", 0.8631, 0.8829, 0.4559], ["O", 0.3771, 0.3744, 0.9865], ["Ho", 0.0676, 0.1531, 0.9089], ["Ho", 0.94, 0.9912, 0.8021], ["Ho", 0.3509, 0.3433, 0.9145], ["O", 0.6483, 0.175, 0.8287], ["O", 0.6064, 0.5189, 0.6353], ["Ho", 0.5234, 0.6456, 0.788], ["O", 0.3515, 0.0282, 0.7877], ["O", 0.8617, 0.1539, 0.7745], ["Ho", 0.9151, 0.1929, 0.622], ["Ho", 0.0185, 0.5359, 0.9323], ["O", 0.6042, 0.3964, 0.5352], ["Ho", 0.2774, 0.1541, 0.8343], ["Ho", 0.8853, 0.6771, 0.5381], ["Ho", 0.8062, 0.5019, 0.7505], ["O", 0.6004, 0.7637, 0.5728], ["O", 0.4783, 0.2345, 0.7673], ["Ho", 0.8071, 0.2805, 0.8236], ["O", 0.8745, 0.8632, 0.5611], ["Ho", 0.1023, 0.1536, 0.5276], ["O", 0.0049, 0.9748, 0.9178], ["Ho", 0.5994, 0.5647, 0.5699], ["Ho", 0.0745, 0.3787, 0.8381], ["Ho", 0.5338, 0.7765, 0.5059], ["Ho", 0.7215, 0.8432, 0.7357], ["Ho", 0.5919, 0.1721, 0.605], ["O", 0.4195, 0.7788, 0.6616], ["O", 0.2214, 0.0813, 0.682], ["O", 0.595, 0.9599, 0.4843], ["O", 0.1627, 0.8339, 0.7278], ["Ho", 0.7887, 0.4548, 0.6428], ["O", 0.6954, 0.0422, 0.57], ["O", 0.851, 0.8741, 0.9879], ["O", 0.9618, 0.5154, 0.5049], ["O", 0.4991, 0.585, 0.4894], ["Ho", 0.7629, 0.1624, 0.7133], ["O", 0.2019, 0.705, 0.4847], ["Ho", 0.5597, 0.6644, 0.6743], ["O", 0.1906, 0.2902, 0.8853], ["O", 0.6043, 0.6322, 0.8491], ["Ho", 0.2535, 0.4979, 0.7587], ["O", 0.4484, 0.0433, 0.6133], ["O", 0.9478, 0.9993, 0.6313], ["O", 0.2223, 0.4602, 0.537], ["O", 0.9608, 0.3846, 0.6297], ["O", 0.2408, 0.8011, 0.6048], ["O", 0.0479, 0.8042, 0.6598], ["O", 0.823, 0.5139, 0.9525], ["O", 0.4003, 0.471, 0.8717], ["Ho", 0.289, 0.6225, 0.8562], ["O", 0.8062, 0.9435, 0.851], ["Ho", 0.3601, 0.4312, 0.6338], ["Ho", 0.2515, 0.6575, 0.5512], ["O", 0.9998, 0.3104, 0.9519], ["Ho", 0.0899, 0.4453, 0.6731], ["O", 0.0536, 0.6693, 0.5673], ["O", 0.3812, 0.7943, 0.5394], ["O", 0.3362, 0.7009, 0.7944], ["O", 0.8605, 0.3613, 0.4613], ["O", 0.6277, 0.6263, 0.9763], ["Ho", 0.6551, 0.8202, 0.8538], ["Ho", 0.1392, 0.8459, 0.9019], ["Ho", 0.2372, 0.7202, 0.6674], ["O", 0.6857, 0.416, 0.7941], ["O", 0.8877, 0.6661, 0.7754], ["O", 0.072, 0.8431, 0.8303], ["O", 0.4938, 0.2066, 0.9494], ["O", 0.6761, 0.3477, 0.8816], ["O", 0.2225, 0.0343, 0.8828], ["O", 0.0162, 0.7289, 0.9561], ["O", 0.8011, 0.535, 0.5733], ["Ho", 0.7673, 0.9246, 0.6194], ["O", 0.1525, 0.0553, 0.5797], ["O", 0.2577, 0.2224, 0.4953], ["Ho", 0.5482, 0.0483, 0.7931], ["Ho", 0.6155, 0.1568, 0.8951], ["Ho", 0.7356, 0.5321, 0.8882], ["O", 0.1862, 0.3415, 0.7192], ["O", 0.6444, 0.6316, 0.7353], ["O", 0.5165, 0.8232, 0.9461]]}, "structure_after_r2scan": {"lattice_angstrom": [[11.361, 0.0, 0.0], [0.0, 11.361, 0.0], [0.0, 0.0, 32.299]], "sites_fractional": [["Ge", 0.9811, 0.9854, 0.4384], ["Ge", 0.2827, 0.2715, 0.4447], ["Ge", 0.9668, 0.4791, 0.4471], ["Ge", 0.2713, 0.7579, 0.4414], ["Ge", 0.5017, 0.9679, 0.4383], ["Ge", 0.7715, 0.2475, 0.4415], ["Ge", 0.4873, 0.4986, 0.4422], ["Ge", 0.7703, 0.7633, 0.4368], ["Ge", 0.125, 0.3765, 0.404], ["Ge", 0.3838, 0.125, 0.4005], ["Ge", 0.1326, 0.8744, 0.3995], ["Ge", 0.3724, 0.6214, 0.3946], ["Ge", 0.6284, 0.3735, 0.402], ["Ge", 0.8799, 0.124, 0.393], ["Ge", 0.6284, 0.8654, 0.3909], ["Ge", 0.8805, 0.6185, 0.3966], ["Ge", 0.0065, 0.2548, 0.353], ["Ge", 0.2522, 0.0032, 0.3541], ["Ge", 0.0044, 0.7507, 0.3534], ["Ge", 0.2443, 0.4965, 0.3531], ["Ge", 0.5043, 0.2518, 0.3541], ["Ge", 0.7507, 0.9999, 0.3504], ["Ge", 0.4969, 0.7441, 0.35], ["Ge", 0.7482, 0.4981, 0.3534], ["Ge", 0.125, 0.125, 0.3078], ["Ge", 0.375, 0.375, 0.3078], ["Ge", 0.125, 0.625, 0.3078], ["Ge", 0.375, 0.875, 0.3078], ["Ge", 0.625, 0.125, 0.3078], ["Ge", 0.875, 0.375, 0.3078], ["Ge", 0.625, 0.625, 0.3078], ["Ge", 0.875, 0.875, 0.3078], ["Ge", 0.0, 0.0, 0.2638], ["Ge", 0.25, 0.25, 0.2638], ["Ge", 0.0, 0.5, 0.2638], ["Ge", 0.25, 0.75, 0.2638], ["Ge", 0.5, 0.0, 0.2638], ["Ge", 0.75, 0.25, 0.2638], ["Ge", 0.5, 0.5, 0.2638], ["Ge", 0.75, 0.75, 0.2638], ["Ge", 0.125, 0.375, 0.2198], ["Ge", 0.375, 0.125, 0.2198], ["Ge", 0.125, 0.875, 0.2198], ["Ge", 0.375, 0.625, 0.2198], ["Ge", 0.625, 0.375, 0.2198], ["Ge", 0.875, 0.125, 0.2198], ["Ge", 0.625, 0.875, 0.2198], ["Ge", 0.875, 0.625, 0.2198], ["Ge", 0.0, 0.25, 0.1759], ["Ge", 0.25, 0.0, 0.1759], ["Ge", 0.0, 0.75, 0.1759], ["Ge", 0.25, 0.5, 0.1759], ["Ge", 0.5, 0.25, 0.1759], ["Ge", 0.75, 0.0, 0.1759], ["Ge", 0.5, 0.75, 0.1759], ["Ge", 0.75, 0.5, 0.1759], ["Ge", 0.125, 0.125, 0.1319], ["Ge", 0.375, 0.375, 0.1319], ["Ge", 0.125, 0.625, 0.1319], ["Ge", 0.375, 0.875, 0.1319], ["Ge", 0.625, 0.125, 0.1319], ["Ge", 0.875, 0.375, 0.1319], ["Ge", 0.625, 0.625, 0.1319], ["Ge", 0.875, 0.875, 0.1319], ["Ge", 0.9923, 0.0066, 0.0881], ["Ge", 0.2519, 0.247, 0.0883], ["Ge", 0.9985, 0.501, 0.0878], ["Ge", 0.2496, 0.7505, 0.0855], ["Ge", 0.4976, 0.9997, 0.0867], ["Ge", 0.7495, 0.2532, 0.0851], ["Ge", 0.4988, 0.5031, 0.0844], ["Ge", 0.7467, 0.7551, 0.0883], ["Ge", 0.1287, 0.376, 0.046], ["Ge", 0.3694, 0.1194, 0.0416], ["Ge", 0.114, 0.8794, 0.0458], ["Ge", 0.3778, 0.6336, 0.0371], ["Ge", 0.6288, 0.3796, 0.0384], ["Ge", 0.8768, 0.1325, 0.0391], ["Ge", 0.6234, 0.8781, 0.0419], ["Ge", 0.8714, 0.6293, 0.0455], ["Ge", 0.0275, 0.2442, 0.9981], ["Ge", 0.219, 0.0096, 0.9997], ["Ge", 0.9722, 0.7739, 0.0023], ["Ge", 0.2639, 0.48, 0.9997], ["Ge", 0.4816, 0.2608, 0.9993], ["Ge", 0.757, 0.9938, 0.9964], ["Ge", 0.5284, 0.7413, 0.9928], ["Ge", 0.7396, 0.532, 0.9964], ["Ho", 0.5222, 0.3477, 0.8253], ["Ho", 0.9871, 0.7021, 0.716], ["O", 0.1906, 0.5395, 0.6306], ["O", 0.4115, 0.5148, 0.6943], ["O", 0.7475, 0.2826, 0.6009], ["O", 0.4177, 0.2673, 0.5912], ["Ho", 0.4247, 0.8452, 0.599], ["Ho", 0.2219, 0.8662, 0.7831], ["O", 0.1114, 0.6445, 0.8853], ["O", 0.9633, 0.2051, 0.8542], ["O", 0.9474, 0.1682, 0.6917], ["O", 0.7118, 0.3459, 0.7007], ["O", 0.4012, 0.8504, 0.4537], ["O", 0.9725, 0.2641, 0.5552], ["Ho", 0.3038, 0.1797, 0.7293], ["O", 0.1302, 0.1298, 0.9786], ["Ho", 0.2814, 0.1371, 0.6221], ["Ho", 0.5227, 0.3714, 0.7238], ["O", 0.822, 0.7113, 0.8794], ["O", 0.5413, 0.9716, 0.8681], ["O", 0.2531, 0.9238, 0.9567], ["Ho", 0.3934, 0.9268, 0.9082], ["Ho", 0.3935, 0.3681, 0.5347], ["O", 0.6478, 0.0152, 0.7377], ["O", 0.4333, 0.2139, 0.8684], ["O", 0.1895, 0.3128, 0.6223], ["O", 0.7266, 0.0897, 0.6499], ["O", 0.1841, 0.2593, 0.7946], ["O", 0.6904, 0.8006, 0.6676], ["O", 0.7358, 0.7312, 0.4889], ["O", 0.144, 0.5324, 0.812], ["O", 0.7247, 0.0268, 0.9436], ["O", 0.0883, 0.036, 0.7641], ["O", 0.4365, 0.4646, 0.7783], ["Ho", 0.8427, 0.8851, 0.9117], ["O", 0.5914, 0.8288, 0.7897], ["Ho", 0.0512, 0.9735, 0.6939], ["O", 0.9901, 0.0395, 0.4897], ["O", 0.3132, 0.789, 0.8776], ["O", 0.1398, 0.5866, 0.7127], ["Ho", 0.7742, 0.9857, 0.5125], ["O", 0.9271, 0.4849, 0.869], ["Ho", 0.7796, 0.339, 0.5374], ["O", 0.7514, 0.1773, 0.4898], ["Ho", 0.0287, 0.2189, 0.7518], ["O", 0.8993, 0.5352, 0.691], ["O", 0.4072, 0.5236, 0.5765], ["Ho", 0.056, 0.8611, 0.5938], ["Ho", 0.075, 0.435, 0.5781], ["O", 0.4128, 0.264, 0.6817], ["O", 0.2022, 0.4891, 0.95], ["O", 0.3919, 0.3799, 0.461], ["O", 0.8956, 0.884, 0.7362], ["O", 0.9361, 0.3695, 0.7819], ["Ho", 0.9776, 0.6538, 0.8331], ["O", 0.8577, 0.8913, 0.4509], ["O", 0.375, 0.3735, 0.984], ["Ho", 0.0653, 0.1458, 0.9064], ["Ho", 0.9307, 0.9705, 0.7972], ["Ho", 0.3476, 0.3385, 0.9129], ["O", 0.6409, 0.1639, 0.827], ["O", 0.608, 0.5165, 0.6325], ["Ho", 0.5199, 0.6384, 0.7865], ["O", 0.3431, 0.0198, 0.7854], ["O", 0.8574, 0.1381, 0.7733], ["Ho", 0.9084, 0.1819, 0.6218], ["Ho", 0.0173, 0.5327, 0.9299], ["O", 0.5951, 0.3844, 0.534], ["Ho", 0.2822, 0.1456, 0.8344], ["Ho", 0.8832, 0.6671, 0.5369], ["Ho", 0.8029, 0.4909, 0.7492], ["O", 0.5973, 0.7534, 0.5704], ["O", 0.4667, 0.2257, 0.7689], ["Ho", 0.8005, 0.267, 0.8215], ["O", 0.8718, 0.8557, 0.5592], ["Ho", 0.1002, 0.1495, 0.5282], ["O", 0.9999, 0.9676, 0.9127], ["Ho", 0.5945, 0.555, 0.5678], ["Ho", 0.0701, 0.3651, 0.8357], ["Ho", 0.5336, 0.7722, 0.5053], ["Ho", 0.7094, 0.8366, 0.7323], ["Ho", 0.5871, 0.1567, 0.6056], ["O", 0.4117, 0.759, 0.6587], ["O", 0.2136, 0.0746, 0.682], ["O", 0.5917, 0.9572, 0.4836], ["O", 0.1555, 0.8218, 0.7249], ["Ho", 0.7827, 0.441, 0.6425], ["O", 0.6949, 0.0359, 0.5688], ["O", 0.853, 0.8682, 0.9842], ["O", 0.9702, 0.5433, 0.4952], ["O", 0.5109, 0.585, 0.4863], ["Ho", 0.7583, 0.1536, 0.7122], ["O", 0.2069, 0.6951, 0.4835], ["Ho", 0.5548, 0.6516, 0.6736], ["O", 0.1909, 0.2792, 0.8824], ["O", 0.6076, 0.6223, 0.8455], ["Ho", 0.2544, 0.5013, 0.756], ["O", 0.4435, 0.0293, 0.6117], ["O", 0.9428, 0.9894, 0.6299], ["O", 0.217, 0.4484, 0.5377], ["O", 0.9557, 0.3712, 0.6306], ["O", 0.2355, 0.7919, 0.6025], ["O", 0.0419, 0.7935, 0.6572], ["O", 0.8199, 0.5116, 0.9502], ["O", 0.3934, 0.4638, 0.8693], ["Ho", 0.2826, 0.6133, 0.8532], ["O", 0.7994, 0.9335, 0.8474], ["Ho", 0.3555, 0.419, 0.634], ["Ho", 0.2458, 0.6473, 0.5496], ["O", 0.9991, 0.3034, 0.9494], ["Ho", 0.0844, 0.4329, 0.6742], ["O", 0.0503, 0.6621, 0.5666], ["O", 0.3794, 0.7801, 0.5384], ["O", 0.3289, 0.6894, 0.7906], ["O", 0.863, 0.364, 0.462], ["O", 0.6274, 0.6267, 0.9758], ["Ho", 0.6509, 0.8133, 0.851], ["Ho", 0.1347, 0.8391, 0.8983], ["Ho", 0.227, 0.7101, 0.6643], ["O", 0.6778, 0.3956, 0.7879], ["O", 0.8899, 0.6489, 0.7737], ["O", 0.0677, 0.832, 0.827], ["O", 0.4983, 0.2116, 0.948], ["O", 0.6749, 0.3422, 0.8768], ["O", 0.2195, 0.0233, 0.8797], ["O", 0.0186, 0.7225, 0.9538], ["O", 0.7974, 0.5184, 0.5684], ["Ho", 0.7649, 0.9158, 0.6176], ["O", 0.15, 0.05, 0.5797], ["O", 0.2542, 0.2169, 0.4945], ["Ho", 0.5406, 0.0396, 0.7914], ["Ho", 0.6094, 0.1496, 0.8931], ["Ho", 0.7388, 0.525, 0.8859], ["O", 0.1817, 0.3365, 0.7206], ["O", 0.6416, 0.6274, 0.7343], ["O", 0.5045, 0.8171, 0.9472]]}, "definitions": "The barrier for holes is the channel's valence edge less the insulator's, and that for electrons is the insulator's conduction edge less the channel's. By our own rule, the glass's valence edge passes over one filled level for every 20 anions, which in oxides usually puts it 0.2 to 0.7 eV under the highest, and with nitrogen can put it further. Its conduction edge passes over up to as many empty levels that are spread over fewer than ten atoms.", "run_times": ["r²SCAN and HSE06 on the channel's crystal in our DFT code (8 atoms): 44 s on 16 vCPUs (Intel Xeon).", "melt, quench and vibrations of the glass with PET-MAD, 6 runs (95 atoms): 888 to 1,069 s each on 4 vCPUs (Intel Xeon).", "r²SCAN relaxation of the glass in our DFT code, 6 runs (95 atoms): 86 to 418 s each on 16 vCPUs (AMD EPYC).", "levels of the glass in our DFT code, once with HSE06 and twice with dielectric-dependent PBE0, 6 runs (95 atoms): 182 to 625 s each on 16 vCPUs (AMD EPYC, Intel Xeon).", "melt and quench of the insulator on the channel with PET-MAD, 10 runs (224 atoms): 903 to 1,505 s each on 16 vCPUs (AMD EPYC, Intel Xeon).", "r²SCAN relaxation of the stack in our DFT code, 10 runs (224 atoms): 329 to 1,108 s each on 16 vCPUs (AMD EPYC, Intel Xeon)."]}